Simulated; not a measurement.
{"formula": "AuGeAs", "space_group": "C2", "property": "band gap", "method": {"name": "HSE06, without phonons or spin–orbit coupling, but for the values that name the coupling", "program": "dft"}, "notes": ["HSE06's band edges were sought on its k-mesh, at points where the ground state's bands lie at or near their edges, and where its own levels pointed to a narrower gap. So a place that symmetry doesn't fix is usually taken from those bands, and is only rough.", "The change that spin–orbit coupling makes to the gap is from HSE06 made self-consistent with it.", "Coordinates of k are in the reciprocal axes of the conventional cell."], "caution": "The crystal's structure or ground state is in some doubt; see the notes after the results.", "structure": {"cell": {"a": 7.51, "b": 6.267, "c": 6.338, "beta": 118.85}, "sites": [["Au", "4c", 0.2486, 0, 0.2468], ["Ge", "4c", 0.1858, 0.3693, 0.0791], ["As", "4c", 0.1853, 0.1255, 0.5851]], "relaxed_in": "r²SCAN", "starting_structure": "a calculated one from the Materials Project"}, "values": {"band_gap_eV": 0.45, "gap_type": "indirect", "valence_top_at": "near k = (0.6, 0, −0.33)", "conduction_bottom_at": "near k = (0.34, 0.43, −0.54)", "least_direct_gap_eV": 0.77, "least_direct_gap_at": "near k = (0.38, 0.47, −0.5)", "band_gap_with_spin_orbit_eV": 0.48, "least_direct_gap_with_spin_orbit_eV": 0.76}, "ground_state": {"method": "r²SCAN", "program": "dft", "energy_above_hull_meV_per_atom": 36, "band_gap_eV": 0.26, "band_gap_with_spin_orbit_eV": 0.27, "magnetic_order": "none"}, "notes_on_the_results": {"notes": ["The remaining notes are on the crystal's structure and ground state.", "The crystal lies 36 meV per atom above another structure of this formula, one from our own calculations in space group Cc."], "on_the_method": {"known_error": "In our tests on 27 semiconductors to which it gave under 1 eV, HSE06 missed the measured gap by 0.2 eV on average."}}, "run_times": {"this_property": ["HSE06 single point with band energies, 5 runs (6 atoms): from 9 s (32 k-points, bands at 3 k-points) to 46 s (147 k-points, bands at 16 k-points) on 16 vCPUs (AMD EPYC), summing to 2.6 min.", "HSE06+SOC single point with band energies (6 atoms, 32 k-points, bands at 3 k-points): 94 s on 16 vCPUs (AMD EPYC).", "Together these used 67 vCPU-minutes."]}}